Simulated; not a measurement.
{"formula": "MnNiIr2", "space_group": "I4/mmm", "property": "Bader charges", "method": {"name": "r²SCAN, with Bader's analysis of the density", "program": "our DFT code", "known_error": "In our tests on over 100 crystals, our DFT code's and VASP's mean charges of an element differed by 0.01 e in the median, and by about 0.3 e at most, in perchlorates, where our DFT code's match a calculation with all the electrons."}, "notes": ["A Bader charge is not an oxidation state: in a salt it's usually smaller, and in an alloy it also counts how the atoms share the space.", "Our own script averages the atoms' charges, and gives any maximum of the density on a bond between two like atoms of a non-metal or metalloid to those atoms.", "Electrons between the atoms, as in an electride, count as an atom's unless the density has a maximum there.", "The values leave out spin–orbit coupling.", "The remaining notes are on the crystal's structure and ground state.", "r²SCAN can give a metal moments that are too large, or that the real one lacks, and can choose the wrong order."], "values": {"mean_charges_e": {"Mn": 0.94, "Ni": 0.22, "Ir": -0.58}, "mean_basin_volumes_Å3": {"Mn": 9.2, "Ni": 10.1, "Ir": 16.5}}, "structure": {"cell": {"a": 3.795, "c": 7.251}, "sites": [["Mn", "2a", 0, 0, 0], ["Ni", "2b", 0, 0, 0.5], ["Ir", "4d", 0, 0.5, 0.25]], "relaxed_in": "r²SCAN", "starting_structure": "a calculated one from the Alexandria database"}, "ground_state": {"method": "r²SCAN", "program": "our DFT code", "energy_above_hull_meV_per_atom": 51, "magnetic_order": "antiferromagnetic"}, "run_times": {"this_property": ["Our DFT code, r²SCAN single point with Bader charges (8 atoms, 810 k-points, spin-polarised): 97 s on 4 vCPUs (Intel Xeon)."]}}